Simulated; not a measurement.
{"formula": "Cs4PuF7", "space_group": "C2/m", "property": "electric field gradients and quadrupole couplings", "method": {"name": "r²SCAN+U (U = 1 eV on Pu)", "program": "dft", "known_error": "In our tests on 74 crystals, none a known magnet or with a U, 83 quadrupole couplings lay typically 10% from the measured ones, but small ones can be far off, and in four salts with nearly degenerate d orbitals Fe's Mössbauer splittings were mostly 1.6 to 3 times too large."}, "notes": ["The gradients are for atoms at rest. Vzz is the tensor's principal value of largest size. A coupling is the size of eQVzz/h, for the isotope's tabulated quadrupole moment Q (Stone, IAEA, INDC(NDS)-0833, 2021). A site's number counts its element's sites in the structure's order.", "Spin–orbit coupling is left out, which can move the gradients at and beside Pu. In our tests it moved some heavy elements' by next to nothing, and Bi's in Bi₂Se₃ by over half.", "The gradients are those of the magnetic state, whose order, uneven filling of the orbitals or slight distortion can give a site a gradient or an asymmetry that the structure's symmetry forbids. Where it makes a site's atoms differ, the largest is given. An NQR line leaves out the hyperfine field of that order, which would split it.", "The remaining notes are on the crystal's structure and ground state.", "With spin–orbit coupling a gap in r²SCAN+U is usually too narrow, so it needn't be nearer the real one than the gap without.", "r²SCAN+U can choose the wrong magnetic order, or give one to a crystal that really has none."], "caution": "Some of these results are doubtful; see the notes after them.", "structure": {"cell": {"a": 21.975, "b": 4.641, "c": 6.653, "beta": 108.5}, "sites": [["Cs", "4i", 0.2973, 0, 0.8157], ["Cs", "4i", 0.4104, 0, 0.4586], ["Pu", "2a", 0, 0, 0], ["F", "2b", 0, 0.5, 0], ["F", "4i", 0.0466, 0, 0.7435], ["F", "4i", 0.0995, 0, 0.2463], ["F", "4i", 0.2812, 0, 0.2448]], "relaxed_in": "r²SCAN+U (U = 1 eV on Pu)", "starting_structure": "a calculated one from the Alexandria database"}, "values": {"sites": {"Cs1": {"Vzz_1e21_V_per_m2": -8.82, "asymmetry": 0.9, "Vzz_axis": "along b", "isotope": "133Cs", "quadrupole_coupling_size_MHz": 0.731, "highest_NQR_line_MHz": 0.143}, "Cs2": {"Vzz_1e21_V_per_m2": -6.43, "asymmetry": 0.85, "Vzz_axis": "along b", "isotope": "133Cs", "quadrupole_coupling_size_MHz": 0.534, "highest_NQR_line_MHz": 0.106}, "Pu": {"Vzz_1e21_V_per_m2": null}, "F1": {"Vzz_1e21_V_per_m2": 1.07, "asymmetry": 0.49}, "F2": {"Vzz_1e21_V_per_m2": 1.21, "asymmetry": 0.63}, "F3": {"Vzz_1e21_V_per_m2": 1.52, "asymmetry": 0.69}, "F4": {"Vzz_1e21_V_per_m2": 0.9, "asymmetry": 0.57}}}, "ground_state": {"method": "r²SCAN+U", "program": "dft", "energy_above_hull_meV_per_atom": 74, "magnetic_order": "ferromagnetic", "kind_of_order_is_decided_in_this_method": false}, "notes_on_the_results": {"notes": ["In 10²¹ V/m², Vzz comes out as +15.0 (asymmetry 0.73) at Pu. That isn't given as a value, since the f shell may be partly filled, and this calculation can't be relied on for which of its orbitals are filled.", "Where the asymmetry is near 1, Vzz's sign and axis say little.", "The remaining notes are on the crystal's structure and ground state.", "The ground state's moments on plutonium are the spins alone, without the orbital moments that spin–orbit coupling brings. The real moments on plutonium, and their order, may be quite different, or they may vanish.", "The magnetic order is undecided, since the lowest states are too close to rank with confidence.", "The electrons with a U may settle in several states, and this is the lowest that a search found in this cell."]}, "run_times": {"this_property": ["r²SCAN+U single point with electric field gradients (12 atoms, 120 k-points, spin-polarised): 47 s on 16 vCPUs (Intel Xeon)."]}}